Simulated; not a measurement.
{"formula": "Rb2MoS3", "space_group": "P-1", "property": "band gap", "method": {"name": "HSE06, without phonons or spin–orbit coupling", "program": "dft", "known_error": "In our one test on a magnet of a 4d or 5d metal HSE06's gap was about 2 eV wider than the measured one, and in 44 magnetic insulators of 3d metals it missed by 0.7 eV on average."}, "notes": ["HSE06's band edges were sought on its k-mesh, at points where the ground state's bands lie at or near their edges, and where its own levels pointed to a narrower gap. So a place that symmetry doesn't fix is usually taken from those bands, and is only rough.", "An atomic sphere holds only a third to three quarters of a 4d or 5d ion's spin.", "Coordinates of k are in the reciprocal axes of the conventional cell.", "The remaining notes are on the crystal's structure and ground state.", "r²SCAN+rVV10 can choose the wrong magnetic order, or give one to a crystal that really has none."], "caution": "Some of these results are doubtful; see the notes after them.", "structure": {"cell": {"a": 6.917, "b": 7.43, "c": 8.579, "alpha": 73.12, "beta": 68.44, "gamma": 64.61}, "sites": [["Rb", "2i", 0.0847, 0.1964, 0.1395], ["Rb", "2i", 0.3295, 0.5731, 0.3088], ["Mo", "2i", 0.3801, 0.0508, 0.6666], ["S", "2i", 0.1744, 0.3666, 0.7237], ["S", "2i", 0.2657, 0.959, 0.4907], ["S", "2i", 0.3873, 0.8253, 0.9054]], "relaxed_in": "r²SCAN+rVV10", "starting_structure": "a calculated one from the Open Quantum Materials Database"}, "values": {"band_gap_eV": 1.37, "gap_type": "indirect", "valence_top_at": "zone-boundary point k = (0, 0.5, 0.5)", "conduction_bottom_at": "near k = (0.4, −0.25, 0.41)", "least_direct_gap_eV": 1.46, "least_direct_gap_at": "zone-boundary point k = (0, 0.5, 0)", "sizes_of_the_largest_moments_within_atomic_spheres_μB": {"Mo": 0.63}}, "ground_state": {"method": "r²SCAN+rVV10", "program": "dft", "energy_above_hull_meV_per_atom": 26, "band_gap_eV": 0.55, "magnetic_order": "antiferromagnetic"}, "notes_on_the_results": {"notes": ["HSE06 can hold up moments and open a false gap in a compound of a 4d or 5d metal that is really a metal, as many ruthenates and molybdates are."]}, "run_times": {"this_property": ["HSE06 single point with band energies (12 atoms, 3×3×3 k-mesh, bands at 9 k-points, spin-polarised): 34 s on 16 vCPUs (AMD EPYC)."]}}